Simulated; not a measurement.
{"material": "amorphous Ti₀.₉Sc₀.₁O₁.₉₅ on monolayer WSe₂", "family": "amorphous insulators on monolayer channels", "design": {"channel": "WSe2", "host": "Ti", "guest": "Sc", "share": 0.1, "nitrogen": 0}, "what": "one periodic stack of amorphous Ti₀.₉Sc₀.₁O₁.₉₅ and monolayer WSe₂, with two interfaces", "formula": "Sc4Ti38W12H8O86Se24", "method": "A stack is periodic, with one perfect trigonal prismatic sheet of 12 formula units between the two faces of a film of the insulator. The film was melted and quenched alone by the learned potential PET-MAD, with every mass set to 25 u, and four hydrogens on each face, which extra anions balance (two H₂O in an oxide). Restraints kept it within 21 Å, the anions apart, and each hydrogen on an anion near its face. That potential, with D3's dispersion, laid the sheet on the film and set the stack's height. Then r²SCAN+rVV10 relaxed its atoms for up to about eight steps at Γ, and r²SCAN at one other k-point lined up the sheet and the film's middle by the potentials at their atoms. The insulator's edges are medians over 6 cells of the glass alone, which PET-MAD quenched and r²SCAN relaxed. They are from PBE0 with 1/ε∞ of exact exchange, in one snapshot of PET-MAD's zero-point and 300 K vibrations. The sheet is cut from the 2H crystal, as r²SCAN+rVV10 relaxes that. Its edges are the free sheet's in HSE06, each moved as spin–orbit coupling moves r²SCAN's. The code is our DFT code, but for the crystal, the spin–orbit shifts and the glass's ε∞, which are VASP's.", "check_against_measurements": {"summary": "This method failed its check, against 20 barriers for holes by photoemission on MoS₂ and WS₂ of one or more layers. A change of insulator was 1.31 eV off (root mean square), where 0.5 was allowed and predicting no change gives 1.28. The values were 1.0 eV off, and the worst, one each of TiO₂ and ZnO, 2.5 eV. Three changes of channel on silica were 0.95 eV off, against 0.57. Six conduction edges by internal photoemission were from 0.4 eV too low to 1.4 eV too high. These figures are from before hydrogen was tethered to the anions in the melt. The channel's gap, which the barrier for electrons subtracts, is unchecked, as are the density, the permittivity and the bonds.", "properties": {}}, "caveats": ["The barriers rest on the dipoles of the film's faces, which the potential and the assumed amount of hydrogen set, and the standard errors leave that out. The potential feels no long-range field, and nothing keeps a film unpolarised. So a stack's barriers are for the film's middle, between faces whose own can differ by 2 eV. An insulator that is grown on a sheet may meet it quite differently, and its screening of the sheet's gap isn't included.", "A stack has a gap if r²SCAN gives it over 0.3 eV at its one k-point. The others are averaged in, and the mean is unsound if they are the majority.", "By our own rule, a cell is partly crystallised if its cations' strongest Bragg peak is over half a perfect crystal's. Glassy ones have 0.15 to 0.4 of it, and some lie between.", "The hybrid's gaps of these glasses can miss those of real films by about 2 eV either way. Silica's is 9.9 eV against a measured 8.9 (Afanas'ev and Stesmans, 2000).", "The quick quench leaves defects in some films, such as molecules of water, or silicon with under four anions."], "this_stack": {"electron_barrier_ev": -0.222, "hole_barrier_ev": 3.224, "r2scan_gap_at_one_k_point_ev": 1.25}, "mean_of_all_stacks": {"electron_barrier_ev": -0.298, "hole_barrier_ev": 3.301, "percent_with_a_gap": 100.0}, "partly_crystallised": false, "strongest_bragg_peak_of_the_cations": 0.299, "closest_pair_across_without_hydrogen": {"atoms": "Se–O", "angstrom": 2.9}, "hydrogens_on_no_anion": 0, "quench_ps": 14.1, "structure_from_learned_potential": {"lattice_angstrom": [[11.424, 0.0, 0.0], [-5.712, 9.894, 0.0], [0.0, 0.0, 22.415]], "sites_fractional": [["W", 0.1828, 0.6699, 0.0679], ["Se", 0.851, 0.3378, 0.994], ["Se", 0.8488, 0.3356, 0.1411], ["W", 0.3496, 0.0031, 0.067], ["Se", 0.0154, 0.6704, 0.9954], ["Se", 0.0162, 0.6704, 0.1426], ["W", 0.183, 0.1696, 0.0662], ["Se", 0.8487, 0.8351, 0.9936], ["Se", 0.8481, 0.8367, 0.1419], ["W", 0.3494, 0.5037, 0.0668], ["Se", 0.0154, 0.1697, 0.9927], ["Se", 0.0174, 0.1683, 0.1399], ["W", 0.5164, 0.8364, 0.0668], ["Se", 0.182, 0.5036, 0.993], ["Se", 0.183, 0.5027, 0.1416], ["W", 0.5164, 0.3372, 0.0668], ["Se", 0.1818, 0.0014, 0.9932], ["Se", 0.1837, 0.0046, 0.1415], ["W", 0.6818, 0.6691, 0.0677], ["Se", 0.3493, 0.337, 0.9922], ["Se", 0.349, 0.3364, 0.1406], ["W", 0.849, 0.0025, 0.0668], ["Se", 0.5166, 0.6697, 0.9927], ["Se", 0.5152, 0.6699, 0.1414], ["W", 0.683, 0.1694, 0.0671], ["Se", 0.3485, 0.8356, 0.9929], ["Se", 0.3503, 0.8373, 0.141], ["W", 0.8489, 0.5036, 0.0684], ["Se", 0.5164, 0.1697, 0.9929], ["Se", 0.5163, 0.1704, 0.1406], ["W", 0.0153, 0.8368, 0.0683], ["Se", 0.684, 0.5037, 0.9936], ["Se", 0.6812, 0.5025, 0.1421], ["W", 0.0168, 0.3363, 0.0673], ["Se", 0.6829, 0.0033, 0.9923], ["Se", 0.6835, 0.003, 0.1406], ["Ti", 0.4831, 0.3723, 0.7156], ["Ti", 0.4882, 0.6479, 0.663], ["O", 0.7788, 0.8285, 0.7708], ["Sc", 0.9904, 0.0908, 0.6123], ["O", 0.3156, 0.7027, 0.7879], ["O", 0.7539, 0.6384, 0.8528], ["O", 0.3495, 0.0998, 0.3133], ["Ti", 0.8509, 0.241, 0.6685], ["O", 0.2538, 0.7396, 0.5673], ["Ti", 0.6752, 0.1713, 0.4351], ["O", 0.3038, 0.3546, 0.5322], ["Ti", 0.3756, 0.0554, 0.4955], ["Ti", 0.4337, 0.7548, 0.5547], ["Sc", 0.2379, 0.4015, 0.6107], ["O", 0.4881, 0.6285, 0.7471], ["Ti", 0.5114, 0.9764, 0.6735], ["O", 0.463, 0.4601, 0.6477], ["O", 0.4162, 0.9656, 0.7391], ["O", 0.9948, 0.766, 0.7536], ["O", 0.15, 0.2175, 0.8601], ["O", 0.5312, 0.0079, 0.2538], ["O", 0.1296, 0.8902, 0.3733], ["O", 0.3503, 0.8328, 0.3374], ["Ti", 0.96, 0.3165, 0.5425], ["Ti", 0.3852, 0.2502, 0.3554], ["O", 0.3427, 0.3423, 0.7654], ["O", 0.8751, 0.8563, 0.334], ["O", 0.477, 0.9926, 0.8462], ["O", 0.5637, 0.7763, 0.8425], ["O", 0.5605, 0.3744, 0.3521], ["O", 0.2858, 0.2946, 0.4091], ["Ti", 0.2897, 0.5394, 0.7649], ["O", 0.0514, 0.3712, 0.3305], ["O", 0.3334, 0.4997, 0.8515], ["O", 0.3285, 0.8992, 0.4494], ["Ti", 0.8034, 0.7365, 0.6157], ["O", 0.3329, 0.6634, 0.4813], ["O", 0.1011, 0.0509, 0.4687], ["Ti", 0.7807, 0.9776, 0.5036], ["Ti", 0.7016, 0.8016, 0.3626], ["O", 0.286, 0.5331, 0.6825], ["O", 0.3251, 0.5654, 0.3612], ["O", 0.3758, 0.1338, 0.4242], ["O", 0.9349, 0.8008, 0.4468], ["Ti", 0.7788, 0.9503, 0.7068], ["Ti", 0.353, 0.3379, 0.8478], ["O", 0.2115, 0.9656, 0.5488], ["Ti", 0.904, 0.1642, 0.327], ["O", 0.55, 0.06, 0.3761], ["Ti", 0.1779, 0.2531, 0.4789], ["O", 0.8873, 0.4012, 0.6976], ["O", 0.8097, 0.9296, 0.4304], ["O", 0.682, 0.6372, 0.5625], ["O", 0.0454, 0.6552, 0.8683], ["O", 0.5762, 0.4545, 0.474], ["O", 0.0236, 0.8838, 0.8687], ["Ti", 0.3554, 0.7174, 0.4002], ["O", 0.5374, 0.8143, 0.3964], ["O", 0.8111, 0.6093, 0.6639], ["O", 0.0323, 0.1258, 0.3585], ["O", 0.8994, 0.2105, 0.8553], ["O", 0.89, 0.9185, 0.5514], ["O", 0.6777, 0.7655, 0.661], ["O", 0.9645, 0.4472, 0.4898], ["O", 0.0703, 0.7227, 0.4963], ["O", 0.2282, 0.0023, 0.7806], ["O", 0.8829, 0.1393, 0.7352], ["O", 0.7226, 0.331, 0.8707], ["Ti", 0.5406, 0.4555, 0.5542], ["Ti", 0.2032, 0.386, 0.3642], ["O", 0.4119, 0.2036, 0.5521], ["O", 0.7233, 0.3439, 0.4331], ["O", 0.468, 0.8017, 0.6393], ["Ti", 0.6449, 0.6885, 0.802], ["O", 0.5793, 0.7688, 0.292], ["Ti", 0.9388, 0.7124, 0.8339], ["Ti", 0.0732, 0.9372, 0.7251], ["Ti", 0.3077, 0.116, 0.6185], ["O", 0.6052, 0.8718, 0.5249], ["Ti", 0.6754, 0.434, 0.8219], ["O", 0.1951, 0.1857, 0.6285], ["Sc", 0.9465, 0.4244, 0.4008], ["O", 0.0193, 0.2815, 0.6311], ["O", 0.8839, 0.5709, 0.3874], ["O", 0.8257, 0.2272, 0.3791], ["O", 0.0126, 0.1826, 0.5293], ["Ti", 0.037, 0.7201, 0.4147], ["Ti", 0.9196, 0.5751, 0.7081], ["O", 0.0487, 0.0604, 0.7754], ["O", 0.1156, 0.3887, 0.7767], ["O", 0.7417, 0.9993, 0.3239], ["O", 0.1349, 0.472, 0.5591], ["Ti", 0.6772, 0.4855, 0.4088], ["Ti", 0.1516, 0.7996, 0.6111], ["Ti", 0.0285, 0.8864, 0.515], ["O", 0.9403, 0.9331, 0.6736], ["O", 0.2969, 0.3257, 0.3027], ["O", 0.6409, 0.3993, 0.5858], ["Ti", 0.3286, 0.972, 0.3722], ["O", 0.3374, 0.1572, 0.8623], ["O", 0.8131, 0.281, 0.5868], ["Ti", 0.1473, 0.0524, 0.8428], ["O", 0.8547, 0.5283, 0.7896], ["Ti", 0.9934, 0.9584, 0.3902], ["O", 0.7927, 0.1424, 0.4877], ["O", 0.7931, 0.0346, 0.6343], ["O", 0.4438, 0.2193, 0.6705], ["O", 0.9029, 0.2001, 0.2474], ["O", 0.5407, 0.264, 0.7795], ["O", 0.526, 0.4229, 0.8682], ["O", 0.6128, 0.9224, 0.737], ["O", 0.1906, 0.9471, 0.6646], ["Ti", 0.4172, 0.0863, 0.8008], ["Ti", 0.4824, 0.8573, 0.8009], ["Sc", 0.6004, 0.2113, 0.5901], ["O", 0.6672, 0.6402, 0.3847], ["O", 0.0822, 0.6692, 0.6659], ["O", 0.5568, 0.1148, 0.5042], ["Ti", 0.0163, 0.2174, 0.8], ["O", 0.9849, 0.779, 0.5884], ["Ti", 0.1487, 0.6058, 0.5038], ["O", 0.6245, 0.5131, 0.7557], ["O", 0.4262, 0.6022, 0.5784], ["O", 0.655, 0.1511, 0.6708], ["O", 0.1349, 0.6228, 0.4119], ["O", 0.4293, 0.0108, 0.6112], ["Ti", 0.5585, 0.9371, 0.3217], ["O", 0.1211, 0.3619, 0.4404], ["H", 0.4705, 0.0437, 0.2564], ["H", 0.2991, 0.3264, 0.2597], ["H", 0.9693, 0.2931, 0.2397], ["H", 0.499, 0.6806, 0.2958], ["H", 0.6536, 0.2607, 0.8951], ["H", 0.3985, 0.5824, 0.8713], ["H", 0.028, 0.5672, 0.8558], ["H", 0.8389, 0.2476, 0.854]]}, "structure_after_r2scan": {"lattice_angstrom": [[11.424, 0.0, 0.0], [-5.712, 9.894, 0.0], [0.0, 0.0, 22.415]], "sites_fractional": [["W", 0.1813, 0.6812, 0.0673], ["Se", 0.8503, 0.3494, 0.9935], ["Se", 0.8478, 0.3475, 0.1415], ["W", 0.3479, 0.0138, 0.0662], ["Se", 0.0134, 0.6818, 0.9944], ["Se", 0.0151, 0.6822, 0.1425], ["W", 0.1815, 0.1804, 0.0654], ["Se", 0.8472, 0.8468, 0.9923], ["Se", 0.8468, 0.8479, 0.142], ["W", 0.3471, 0.5148, 0.066], ["Se", 0.0136, 0.1809, 0.9919], ["Se", 0.0171, 0.1793, 0.1401], ["W", 0.515, 0.8485, 0.0663], ["Se", 0.1797, 0.5148, 0.992], ["Se", 0.182, 0.5145, 0.1418], ["W", 0.5157, 0.3485, 0.0661], ["Se", 0.1799, 0.0125, 0.9919], ["Se", 0.1825, 0.0156, 0.1411], ["W", 0.6811, 0.6806, 0.0671], ["Se", 0.348, 0.3481, 0.9913], ["Se", 0.3476, 0.3476, 0.14], ["W", 0.8477, 0.0139, 0.0664], ["Se", 0.5152, 0.6813, 0.992], ["Se", 0.5136, 0.681, 0.1408], ["W", 0.6821, 0.1805, 0.0669], ["Se", 0.3469, 0.8463, 0.9917], ["Se", 0.3486, 0.8481, 0.1412], ["W", 0.8477, 0.5149, 0.0681], ["Se", 0.5157, 0.1809, 0.9922], ["Se", 0.5145, 0.1814, 0.1405], ["W", 0.0139, 0.8485, 0.0677], ["Se", 0.6835, 0.5153, 0.9926], ["Se", 0.6799, 0.5139, 0.142], ["W", 0.0157, 0.3475, 0.0673], ["Se", 0.6818, 0.0148, 0.9914], ["Se", 0.6825, 0.0139, 0.141], ["Ti", 0.4813, 0.3685, 0.7165], ["Ti", 0.4864, 0.6425, 0.6642], ["O", 0.7767, 0.8243, 0.7717], ["Sc", 0.9893, 0.0886, 0.6137], ["O", 0.3147, 0.6989, 0.7868], ["O", 0.7534, 0.633, 0.8525], ["O", 0.3508, 0.0949, 0.313], ["Ti", 0.8488, 0.2359, 0.6699], ["O", 0.2511, 0.735, 0.5675], ["Ti", 0.6814, 0.1679, 0.4356], ["O", 0.3208, 0.3611, 0.5341], ["Ti", 0.3787, 0.0478, 0.4948], ["Ti", 0.4273, 0.7491, 0.5572], ["Sc", 0.2336, 0.3947, 0.6107], ["O", 0.4872, 0.6251, 0.7478], ["Ti", 0.5088, 0.9725, 0.6739], ["O", 0.4662, 0.4591, 0.6489], ["O", 0.4129, 0.9641, 0.7382], ["O", 0.9937, 0.7619, 0.7533], ["O", 0.1472, 0.212, 0.86], ["O", 0.5394, 0.0181, 0.255], ["O", 0.1321, 0.8848, 0.3742], ["O", 0.358, 0.8343, 0.3366], ["Ti", 0.9603, 0.3127, 0.543], ["Ti", 0.3883, 0.2472, 0.3545], ["O", 0.3425, 0.3405, 0.7669], ["O", 0.8768, 0.8496, 0.333], ["O", 0.4747, 0.9885, 0.8456], ["O", 0.562, 0.7722, 0.8428], ["O", 0.5637, 0.3691, 0.3506], ["O", 0.2949, 0.2948, 0.4091], ["Ti", 0.2887, 0.5341, 0.766], ["O", 0.0574, 0.3692, 0.3325], ["O", 0.3327, 0.4967, 0.8518], ["O", 0.3335, 0.8904, 0.4478], ["Ti", 0.801, 0.7335, 0.6181], ["O", 0.3312, 0.6582, 0.4822], ["O", 0.1018, 0.0529, 0.4681], ["Ti", 0.7703, 0.9618, 0.5017], ["Ti", 0.7024, 0.7983, 0.3606], ["O", 0.2845, 0.5248, 0.6834], ["O", 0.3309, 0.5706, 0.3628], ["O", 0.3767, 0.1268, 0.424], ["O", 0.9377, 0.7995, 0.448], ["Ti", 0.7781, 0.948, 0.7094], ["Ti", 0.3514, 0.3345, 0.8504], ["O", 0.209, 0.9578, 0.5466], ["Ti", 0.9099, 0.1638, 0.3263], ["O", 0.559, 0.0611, 0.3769], ["Ti", 0.1917, 0.2571, 0.4802], ["O", 0.8831, 0.397, 0.6977], ["O", 0.8101, 0.9224, 0.4276], ["O", 0.6815, 0.6388, 0.5623], ["O", 0.047, 0.6487, 0.8659], ["O", 0.58, 0.4531, 0.473], ["O", 0.0232, 0.8784, 0.8676], ["Ti", 0.3644, 0.7255, 0.4027], ["O", 0.5448, 0.8171, 0.3984], ["O", 0.8056, 0.6039, 0.664], ["O", 0.0354, 0.1193, 0.3556], ["O", 0.8973, 0.2107, 0.8558], ["O", 0.8903, 0.9265, 0.5495], ["O", 0.6752, 0.7623, 0.6622], ["O", 0.9652, 0.4356, 0.4867], ["O", 0.0666, 0.7109, 0.4977], ["O", 0.2269, 0.9995, 0.7793], ["O", 0.8799, 0.1342, 0.737], ["O", 0.7211, 0.3231, 0.869], ["Ti", 0.5409, 0.4579, 0.5531], ["Ti", 0.2139, 0.3913, 0.3649], ["O", 0.4084, 0.1916, 0.5502], ["O", 0.7242, 0.3389, 0.4305], ["O", 0.4646, 0.7965, 0.6409], ["Ti", 0.6435, 0.6835, 0.8035], ["O", 0.5767, 0.7687, 0.2923], ["Ti", 0.9389, 0.7069, 0.8344], ["Ti", 0.0723, 0.9327, 0.725], ["Ti", 0.3081, 0.1104, 0.6185], ["O", 0.5966, 0.8622, 0.5249], ["Ti", 0.6741, 0.4287, 0.8223], ["O", 0.1942, 0.1789, 0.629], ["Sc", 0.9476, 0.4222, 0.3974], ["O", 0.0178, 0.2773, 0.6353], ["O", 0.8832, 0.5683, 0.3876], ["O", 0.8368, 0.2205, 0.3846], ["O", 0.0403, 0.202, 0.5346], ["Ti", 0.0371, 0.7152, 0.4157], ["Ti", 0.9159, 0.5703, 0.7082], ["O", 0.0466, 0.0557, 0.775], ["O", 0.1142, 0.3842, 0.7776], ["O", 0.7468, 0.9966, 0.3233], ["O", 0.1317, 0.4705, 0.5612], ["Ti", 0.679, 0.483, 0.4075], ["Ti", 0.1454, 0.7934, 0.6088], ["Ti", 0.0285, 0.8907, 0.5145], ["O", 0.9363, 0.9264, 0.6734], ["O", 0.3016, 0.3256, 0.3032], ["O", 0.6361, 0.3952, 0.5847], ["Ti", 0.3277, 0.9673, 0.3708], ["O", 0.3363, 0.154, 0.861], ["O", 0.8129, 0.2774, 0.5876], ["Ti", 0.1458, 0.0478, 0.8425], ["O", 0.8519, 0.5238, 0.7888], ["Ti", 0.9921, 0.9541, 0.3886], ["O", 0.7991, 0.1318, 0.492], ["O", 0.792, 0.0323, 0.6367], ["O", 0.4444, 0.2164, 0.6689], ["O", 0.896, 0.2066, 0.2493], ["O", 0.5397, 0.2604, 0.7783], ["O", 0.5255, 0.4181, 0.8678], ["O", 0.6095, 0.9186, 0.7375], ["O", 0.1877, 0.9404, 0.663], ["Ti", 0.4162, 0.0832, 0.8007], ["Ti", 0.4808, 0.8522, 0.8017], ["Sc", 0.6007, 0.2087, 0.5901], ["O", 0.6665, 0.6359, 0.383], ["O", 0.0753, 0.6638, 0.6638], ["O", 0.5616, 0.112, 0.5038], ["Ti", 0.0149, 0.2143, 0.8025], ["O", 0.9801, 0.7802, 0.5871], ["Ti", 0.1467, 0.5985, 0.5025], ["O", 0.6226, 0.5091, 0.7562], ["O", 0.4222, 0.5972, 0.5804], ["O", 0.6521, 0.1473, 0.6709], ["O", 0.1332, 0.6182, 0.4113], ["O", 0.4295, 0.0061, 0.6094], ["Ti", 0.5644, 0.94, 0.3196], ["O", 0.1373, 0.3658, 0.4418], ["H", 0.4807, 0.0566, 0.2549], ["H", 0.3035, 0.3302, 0.2601], ["H", 0.9582, 0.2995, 0.2389], ["H", 0.4938, 0.682, 0.2953], ["H", 0.654, 0.2522, 0.8941], ["H", 0.394, 0.5789, 0.8732], ["H", 0.0271, 0.5576, 0.8576], ["H", 0.8395, 0.2513, 0.8579]]}, "definitions": "The barrier for holes is the channel's valence edge less the insulator's, and that for electrons is the insulator's conduction edge less the channel's. By our own rule, the glass's valence edge passes over one filled level for every 20 anions, which in oxides usually puts it 0.2 to 0.7 eV under the highest, and with nitrogen can put it further. Its conduction edge passes over up to as many empty levels that are spread over fewer than ten atoms.", "run_times": ["r²SCAN and HSE06 on the channel in our DFT code, 2 runs (3 to 12 atoms): 24 to 45 s each on 16 vCPUs (AMD EPYC, Intel Xeon).", "melt, quench and vibrations of the glass with PET-MAD, 6 runs (106 atoms): 1,578 to 1,669 s each on 4 vCPUs (AMD EPYC).", "r²SCAN relaxation of the glass in our DFT code, 6 runs (106 atoms): 140 to 824 s each on 16 vCPUs (AMD EPYC, Intel Xeon).", "levels of the glass in our DFT code, once with HSE06 and twice with dielectric-dependent PBE0, 6 runs (106 atoms): 296 to 1,146 s each on 16 vCPUs (AMD EPYC, Intel Xeon).", "melt and quench of the film with PET-MAD, 16 runs (136 atoms): 1,655 to 2,268 s each on 4 vCPUs (AMD EPYC).", "relaxation of the sheet on the film with PET-MAD and D3, 16 runs (172 atoms): 374 to 688 s each on 4 vCPUs (AMD EPYC, Intel Xeon).", "r²SCAN+rVV10 relaxation of the stack in our DFT code, 16 runs (172 atoms): 77 to 213 s each on 16 vCPUs (AMD EPYC, Intel Xeon)."]}